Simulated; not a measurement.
{"property": "capture of carriers at a defect's level", "host": "4H-SiC", "formula": "SiC", "space_group": "P6_3mc", "defect": "F on a site of C next to N on a site of C", "symbol": "F_C–N_C", "level": "(+3/+2)", "lies_on": "the hexagonal site of C and the quasi-cubic site of C", "method": "Every value is calculated by DFT, and not measured, in our plane-wave PAW DFT code. Each is under its method's name: the screened hybrid HSE06; DD-r²SCAN, which is r²SCAN with a share of 1/ε∞ = 0.151 of unscreened exact exchange; the middle-range hybrid HISS; or plain r²SCAN, whose gap is too narrow. The cell has 160 sites, on r²SCAN's lattice, with a shifted 2×2×2 k-mesh and smooth cutoffs centred on 510 eV (HSE06 and HISS) and 570 eV (DD-r²SCAN and r²SCAN). Each charge's start came from a search of many sites, shapes and spins in r²SCAN and HSE06, on an earlier build. HSE06 relaxed those starts. To find two states that a downhill path joins, one charge's structure is then given the other charge and relaxed. Each method relaxed both states at those spins, and followed each along the line through the minima, with closed shells kept unpolarised. Lower electronic states were searched for at both minima's structures, and not at the other points. The points take a looser SCF tolerance than the default, which moved a test's energy by under 0.2 meV. Where the carrier leaves its orbital on the defect, the difference of the two curves is extended as a straight line. Levels have Kumagai and Oba's correction (Phys. Rev. B 89, 195205), and count from that method's own band edges. The ions beyond the cell are added, as a second vibration that a point charge displaces, to the relaxation energies, Huang–Rhys factors, light, barriers and cross-sections. Cross-sections follow Alkauskas, Yan and Van de Walle (Phys. Rev. B 90, 075202), on each method's anharmonic curves. All take HSE06's electron–phonon coupling with the bands within 26 meV of the edge, uncorrected for the cell's charge, and a point charge's Sommerfeld factor at HSE06's harmonic mean mass. That analysis is by our own code. There is no spin–orbit coupling, dispersion term, vibrational entropy or narrowing of the gap by vibrations.", "lab_check": {"result": "This kind missed most of the marks that were set before it was compared with measurements. Only its levels passed. The figures are HSE06's, mostly for Si, Ge and GaN, and no gate oxide or silicon nitride was checked.", "levels": "Passed in HSE06 and DD-r²SCAN, and missed in the other two. 55 of 57 were found, and missed by 0.13 eV on average (10% of the gap), and by up to 0.67. DD-r²SCAN's missed by 0.13, HISS's by 0.18 and r²SCAN's by 0.28. Differences within a host missed by 0.14 eV, which is 90% of their mean size, though those over 0.2 eV had the right sign in 93% of pairs. The only three in oxides (Ga₂O₃ and ZnO) were all about 0.4 eV too shallow (34 to 71% of their depth). HSE06's gaps of GaN and AlN are 8% too narrow, and the other hybrids' 5 to 16% too wide. Oxides' gaps may be further off.", "relaxation_energies": "Missed. 20 were too large by 0.17 eV on average (53% of the measured mean), as an offset and not a factor, and the other hybrids' were larger still. In GaN about 0.07 eV of that comes from how the measured ones are defined. Changes within a host were good to 28%, and those over 0.1 eV had the right sign in 96% of pairs. Ten phonon energies were 37% too low, largely as they leave out the ions beyond the cell.", "light": "Missed. All 16 energies were too low, by 0.45 eV on average (17%; DD-r²SCAN's missed by 12% and HISS's by 11%) and by up to 1.3 in ZnO, though changes over 0.2 eV within a host all had the right sign. Ten widths in GaN were within 11% on average, but their order was unreliable.", "cross_sections": "Missed badly. 30 of 44 got a value. The 16 that release under three times their relaxation energy were off by a median factor of 10, and by up to 10⁵. The other 14 were off by a median factor of about 6,000, and by up to 10¹⁰ or more, nearly all too low, as were all 7 at attractive centres.", "barriers": "Missed. The cross-sections' own had a value for only 11, which missed by 0.02 eV on average, or as much as their size. Of the 16 classical barriers on the curves, 8 were under 0.1 eV, and the rest were 0.12 to 2.3 eV. So a high barrier or a small cross-section here doesn't show that the real capture is slow."}, "known_error": "A random sample, of 69 levels of 25 defects, was repeated in HSE06 in a cell about twice as large, at one k-point. In gaps over 2 eV the levels moved by 0.3% of the gap on average, the relaxation energies by 1.5% of their mean and the barriers by 5% of theirs. In narrower gaps those were 1.3%, 7% and 27%, the last mostly in a few cases. Cross-sections typically moved under twofold, but at worst by over 10⁵ (in Ge). By the later, fuller set of those repeats, about one in nine distances between the minima, and one in seven Huang–Rhys factors, moved by 10% or more. Searching 26 crossings in all coordinates changed their barriers by about 20% of their mean, and lowered 5 by over 0.1 eV. In a small cell, VASP's HSE06 repeated 172 sums of the two relaxation energies to 0.3% of their mean in the wider gaps, and to 0.5% in the narrower. In one more it ended in another electronic state, and was 55% higher. A barrier that rests on an extended curve is rough. Searching 61 defects again, with three times the random moves, found a lower state at 7 of their 183 stable charges (4%).", "definitions": "Q is the mass-weighted distance along the straight line from the higher charge's minimum (x = 0) to the lower's (x = 1). A charge's relaxation energy is its energy at the other's structure above its own minimum. Its phonon energy is from the cell's curvature along Q about that minimum, and its Huang–Rhys factor counts the phonons in its relaxation. A barrier on the curves is the least classical energy at which the two states meet, with the carrier at its band's edge. Tunnelling or a crossing off the line can make a real activation energy far lower, and a repulsive centre's field adds to it. Marcus's is (released − λ)²/4λ, for the mean relaxation energy λ, where the two are within twofold. A capture is inverted if it releases more than the final charge's relaxation energy. Light's energies are vertical ones, between the level and that band's edge. They're given where they lie in the gap and both charges keep the carrier on the defect, and don't show that it glows. A width is at half height, for a Gaussian. It takes one vibration along the line for all those in the cell, and so is narrower than they would give wherever soft and stiff ones both take part. A cross-section is for direct capture by many phonons alone, into one final structure, and is the coefficient over √(3kT/m), with the density-of-states mass. It leaves out capture through excited or hydrogen-like states, other vibrations, Auger capture and light, so a real one can be far larger. The carrier is taken to be in its band, though many oxides trap holes by themselves. A host's atom between the sites, with an empty site beside it, has sometimes just swung aside by about 1 Å, with its bonds whole. A small v is a vacancy.", "notes_with_values_in_HSE06_unless_they_name_another_method": ["Some of these results are doubtful; see the notes after them."], "band_gap_eV": {"HSE06": 3.14, "DD-r²SCAN": 3.5, "HISS": 3.68, "r²SCAN": 2.61}, "level_above_valence_band_eV": {"HSE06": 0.66, "DD-r²SCAN": 0.81, "HISS": 0.98, "r²SCAN": 0.31}, "distance_between_the_minima_u½Å": {"HSE06": 3.39, "DD-r²SCAN": 2.69, "HISS": 3.21, "r²SCAN": 2.79}, "longest_move_of_an_atom_Å": {"HSE06": 0.52, "DD-r²SCAN": 0.35, "HISS": 0.46, "r²SCAN": 0.38}, "part_of_each_relaxation_energy_from_ions_beyond_the_cell_eV": 0.09, "states": [{"charge": 3, "net_spin_μB": 1, "structure_in_HSE06": "One F lies 0.55 Å from a 4-fold site of C, with 1 Si at 1.71 Å. One N lies on a 4-fold site of C, with 4 Si at 1.82 to 1.92 Å. Those two atoms are 2.59 Å apart.", "relaxation_energy_eV": {"HSE06": 1.01, "DD-r²SCAN": 1.01, "HISS": 1.13, "r²SCAN": 0.92}, "phonon_energy_meV": {"HSE06": 24, "DD-r²SCAN": 29, "HISS": 26, "r²SCAN": 26}, "Huang_Rhys_factor": {"HSE06": 39.0, "DD-r²SCAN": 33.0, "HISS": 40.0, "r²SCAN": 33.0}}, {"charge": 2, "net_spin_μB": 0, "structure_in_HSE06": "One F lies 0.92 Å from a 4-fold site of C, with 2 Si at 1.70 to 1.90 Å. One N lies on a 4-fold site of C, with 4 Si at 1.82 to 1.93 Å. Those two atoms are 2.47 Å apart.", "relaxation_energy_eV": {"HSE06": 0.7, "DD-r²SCAN": 0.71, "HISS": 0.83, "r²SCAN": 0.64}, "phonon_energy_meV": {"HSE06": 32, "DD-r²SCAN": 34, "HISS": 34, "r²SCAN": 32}, "Huang_Rhys_factor": {"HSE06": 20.0, "DD-r²SCAN": 19.0, "HISS": 22.0, "r²SCAN": 18.0}}], "electron_capture": {"reaction": "F_C–N_C(+3) + e⁻ → F_C–N_C(+2)", "centre": "attractive", "energy_released_eV": {"HSE06": 2.48, "DD-r²SCAN": 2.69, "HISS": 2.7, "r²SCAN": 2.3}, "barrier_on_the_curves_eV": {"HSE06": "not found, as the level stops moving", "DD-r²SCAN": "not found, as the level stops moving", "HISS": "not found, as the level stops moving", "r²SCAN": "not found, as the level stops moving"}, "Marcus's_barrier_eV": {"HSE06": 0.76, "DD-r²SCAN": 0.98, "HISS": 0.75, "r²SCAN": 0.74}, "emitted_light_eV": {"HSE06": 1.77, "DD-r²SCAN": 1.98, "HISS": 1.87, "r²SCAN": 1.66}, "its_width_at_0_K_eV": {"HSE06": 0.29, "DD-r²SCAN": 0.33, "HISS": 0.31, "r²SCAN": 0.3}, "no_cross_section": "The curves give none."}, "hole_capture": {"reaction": "F_C–N_C(+2) + h⁺ → F_C–N_C(+3)", "centre": "repulsive", "energy_released_eV": {"HSE06": 0.66, "DD-r²SCAN": 0.81, "HISS": 0.98, "r²SCAN": 0.31}, "barrier_on_the_curves_eV": {"HSE06": 0.03, "DD-r²SCAN": 0.01, "HISS": 0.0, "r²SCAN": 0.09}, "Marcus's_barrier_eV": {"HSE06": 0.01, "DD-r²SCAN": 0.0, "HISS": 0.0, "r²SCAN": 0.07}, "absorbed_light_that_frees_the_carrier_eV": {"HSE06": 1.37, "DD-r²SCAN": 1.52, "HISS": 1.81, "r²SCAN": 0.95}, "doubts_on_the_cross_section": "A point charge overstates the repulsion of so heavy or weakly screened a carrier.", "direct_multiphonon_cross_section_at_300_K_cm²": {"HSE06": 1.4e-20, "DD-r²SCAN": 1.9e-20, "HISS": 3.2e-20, "r²SCAN": 7.3e-22}, "its_range_among_the_hybrids_in_decades": 0.4, "in_HSE06": {"coupling_eV_per_u½Å": 0.0082, "coupling_taken_at": "F_C–N_C(+3)", "Sommerfeld_factor_at_300_K": 2.2e-05, "coefficient_at_300_K_cm³_per_s": 1.2e-13, "cross_section_cm²": {"150 K": 4.1e-22, "450 K": 6.8e-20}, "its_activation_energy_near_300_K_eV": 0.11}}, "agreement_between_methods": {"the_level_lies": {"in the gap's lower half": "HSE06, DD-r²SCAN, HISS and r²SCAN"}, "the_electron's_capture_is": {"inverted": "HSE06, DD-r²SCAN, HISS and r²SCAN"}, "the_hole's_capture_is": {"not inverted": "HSE06, DD-r²SCAN, HISS and r²SCAN"}, "range_of_λ_among_the_hybrids_as_percent_of_its_mean": 14}, "atoms_in_HSE06": {"orbital_that_takes_the_carrier": "By Löwdin's projections at x = 0.4 and one k-point, which can make like atoms differ, it has 29% on Si7 (mostly p), 22% on Si6 (mostly p) and 8% on Si5 (mostly p), and 8% on the half of the atoms that is furthest from the defect.", "columns": "atom | place at x = 0, in Å from the defect's middle | move to x = 1, in Å | moments at x = 0 and 1, in μB | Bader charges likewise", "nearest_atoms": ["F1 | 0.02 -0.77 1.04 | 0.47 0.17 -0.15 | 0.08 0.00 | -0.98 -1.00", "N1 | -0.02 0.77 -1.04 | 0.01 0.02 -0.04 | 0.00 0.00 | -2.38 -2.38", "Si1 | -0.01 -1.01 -0.65 | 0.06 0.02 -0.06 | 0.02 0.00 | 3.01 3.00", "Si2 | -0.02 0.78 -2.95 | 0.00 0.01 -0.01 | 0.00 0.00 | 2.90 2.91", "Si3 | 1.55 1.66 -0.37 | 0.01 0.02 0.00 | 0.00 0.00 | 2.90 2.89", "Si4 | -1.59 1.66 -0.37 | 0.01 -0.02 0.02 | 0.00 0.00 | 2.90 2.88", "Si6 | -1.80 -0.02 2.27 | 0.18 -0.25 0.01 | 0.11 0.00 | 2.69 2.19", "Si7 | -0.02 -3.03 2.28 | -0.13 0.25 -0.01 | 0.25 0.00 | 2.48 2.14", "C1 | 1.50 1.64 1.51 | 0.03 0.04 0.00 | 0.01 0.00 | -2.85 -2.85", "C2 | -1.54 1.63 1.51 | 0.03 -0.10 0.02 | 0.01 0.00 | -2.84 -2.78", "C3 | -3.11 -1.04 1.52 | -0.03 -0.02 0.02 | 0.01 0.00 | -2.86 -2.86", "C4 | 1.53 -3.68 1.53 | -0.07 0.07 0.01 | 0.02 0.00 | -2.85 -2.79", "Si8 | 3.08 2.56 2.16 | 0.00 0.01 0.00 | 0.01 0.00 | 2.84 2.86", "Si9 | -4.67 -0.13 2.17 | 0.01 -0.01 0.00 | 0.01 0.00 | 2.85 2.86"]}, "curves_in_HSE06": {"columns": "x | Q in u½Å | the cell's energy in eV above its own minimum, of F_C–N_C(+3) | of F_C–N_C(+2). Brackets mark a point that the curve leaves out, as one charge's electrons are changing their state there or before it, and a dash one that wasn't obtained.", "points": ["-1.37 | -4.65 | 2.613 | 3.541", "-1.06 | -3.60 | 1.425 | 2.365", "-0.77 | -2.60 | 0.658 | 1.579", "-0.44 | -1.48 | 0.178 | 1.024", "0.00 | 0.00 | 0.000 | 0.615", "0.20 | 0.68 | 0.030 | 0.466", "0.40 | 1.36 | 0.121 | 0.313", "0.60 | 2.03 | 0.290 | 0.166", "0.80 | 2.71 | 0.553 | 0.048", "1.00 | 3.39 | 0.923 | 0.000", "1.35 | 4.59 | (1.723) | 0.210", "1.58 | 5.36 | – | 0.631", "1.83 | 6.21 | – | 1.429", "2.08 | 7.05 | – | 2.632"]}, "host_crystal": {"primitive_cell_Å": ["3.0779 0.0000 0.0000", "-1.5390 2.6655 0.0000", "0.0000 0.0000 10.0772"], "supercell_matrix": [[0, 4, 0], [2, -1, -1], [-5, -2, 0]], "nearest_image_Å": 12.3, "means_over_directions_in_r²SCAN": {"optical_permittivity": 6.64, "static_permittivity": 10.0, "mean_longitudinal_optical_phonon_meV": 121}, "masses_of_one_band_and_valley_in_HSE06": {"electron": {"density_of_states": 0.35, "harmonic_mean": 0.34}, "hole": {"density_of_states": 1.6, "harmonic_mean": 0.68}}}, "notes_on_the_results": {"notes_with_values_in_HSE06_unless_they_name_another_method": ["F_C–N_C(+3) is never the lowest charge (a negative U), by at least 0.17 eV: +4 and +2 are equal at 0.66 eV from the valence band's edge, though their lowest states and its own aren't all on one kind of site.", "This F_C–N_C(+2) lies 0.17 eV above the lowest that was found at that charge, and so is metastable. The level between the two charges' lowest states is at 0.49 eV from the valence band's edge.", "In the search for starts this pair at +3 and +2 lay above its separated parts at every Fermi level, so there it isn't bound, and would last only while they can't move.", "In HSE06, DD-r²SCAN, HISS and r²SCAN the level stops moving along the line before it reaches the conduction band. An excited state, which an extended curve may follow, or other motions could still take it there, so this doesn't show that electrons are captured slowly."]}, "run_times": ["HSE06 relaxation and search for lower electronic states in our DFT code, 4 runs (160 atoms): 24 to 40 s each on one H100.", "HSE06 in our DFT code: both charges' relaxations, the points of both curves, and the searches for lower electronic states (160 atoms): 214 s on one H100.", "HSE06 relaxation of the perfect supercell, and band edges in the primitive cell, in our DFT code (160 atoms): 17 s on one H200.", "HSE06 electron–phonon couplings with the band edges in our DFT code (160 atoms): 150 s on one H100.", "DD-r²SCAN in our DFT code: both charges' relaxations, the points of both curves, and the searches for lower electronic states (160 atoms): 308 s on one H100.", "DD-r²SCAN relaxation of the perfect supercell, and band edges in the primitive cell, in our DFT code (160 atoms): 17 s on one H200.", "HISS in our DFT code: both charges' relaxations, the points of both curves, and the searches for lower electronic states (160 atoms): 290 s on one H100.", "HISS relaxation of the perfect supercell, and band edges in the primitive cell, in our DFT code (160 atoms): 24 s on one H200.", "r²SCAN in our DFT code: both charges' relaxations, the points of both curves, and the searches for lower electronic states (160 atoms): 1,460 s on 32 vCPUs (AMD EPYC 9755).", "r²SCAN relaxation of the perfect supercell, and band edges in the primitive cell, in our DFT code (160 atoms): 28 s on 32 vCPUs (AMD EPYC)."]}